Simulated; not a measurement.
{"formula": "Sr2ScSbO6", "space_group": "C2/m", "property": "band gap", "method": {"name": "HSE06, without phonons or spin–orbit coupling, but for the values that name the coupling", "program": "dft"}, "notes": ["The change that spin–orbit coupling makes to the gap is from HSE06 made self-consistent with it.", "Coordinates of k are in the reciprocal axes of the conventional cell."], "values": {"band_gap_eV": 5.61, "gap_type": "direct", "valence_top_at": "zone-boundary point k = (1, 0, 0)", "conduction_bottom_at": "zone-boundary point k = (1, 0, 0)", "least_direct_gap_eV": 5.61, "band_gap_with_spin_orbit_eV": 5.61, "least_direct_gap_with_spin_orbit_eV": 5.61}, "structure": {"cell": {"a": 9.837, "b": 5.686, "c": 5.719, "beta": 125.42}, "sites": [["Sr", "4i", 0.2495, 0, 0.7449], ["Sc", "2a", 0, 0, 0], ["Sb", "2d", 0, 0.5, 0.5], ["O", "4i", 0.2569, 0, 0.1962], ["O", "8j", 0.0323, 0.2556, 0.2897]], "relaxed_in": "r²SCAN", "starting_structure": "a calculated one from the Open Quantum Materials Database"}, "ground_state": {"method": "r²SCAN", "program": "dft", "energy_above_hull_meV_per_atom": 0, "band_gap_eV": 4.45, "band_gap_with_spin_orbit_eV": 4.45, "magnetic_order": "none"}, "notes_on_the_results": {"on_the_method": {"known_error": "In our tests on crystals other than halides to which it gave 4 to 6 eV, HSE06 missed 14 measured band gaps by 0.4 eV on average, nearly always too narrow, and 28 edges of absorption by as much, either way."}}, "run_times": {"this_property": ["HSE06 single point with band energies, 2 runs (10 atoms): 12 s (3×3×3 k-mesh, bands at 2 k-points) and 14 s (48 k-points, bands at 3 k-points) on 16 vCPUs (AMD EPYC).", "HSE06+SOC single point with band energies (10 atoms, 3×3×3 k-mesh, bands at 2 k-points): 44 s on 16 vCPUs (AMD EPYC).", "Together these used 19 vCPU-minutes."]}}